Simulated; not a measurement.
{"formula": "Ca3Mg7Ag4", "space_group": "C2/m", "property": "orbital make-up of the electronic states", "method": {"name": "r²SCAN, with Löwdin's projections of the states", "program": "our DFT code", "known_error": "In our tests on 61 crystals, our DFT code and VASP agreed within 0.05 eV on a centre and 1 point on a share nine times in ten, but another choice of orbitals often changes a share by 10 to 60% of itself, and typically moves a centre by 0.1 eV, or by 0.3 for an early metal's d and 0.7 for a metal's p."}, "notes": ["Our DFT code projects the states on free atoms' orbitals, made orthogonal by Löwdin's method, and our own script averages over energy, so counts and shares are approximate.", "A shell's centre is the mean energy of the middle 80% of its filled states, over all its element's atoms, and its marks are the means around their 10% and 90% points. Its count includes its share of the bonds, so a formally empty shell has one too.", "Energies are from the Fermi level, and states are counted down to −12 eV. A shell may have gaps between its marks, so its centre is a mean and needn't be a level. Weight in a distant band can pull a mark far out, and the centre too.", "Densities of states are of both spins, and are converged to about 5%, except beside narrow peaks and in dips. Those at the Fermi level are averaged over about 0.1 eV, so beside a steep edge they take in its tail.", "The empty d shell of Ca is projected on for the shares, and not for the counts.", "The d shell of Ca is wide enough to take in part of the neighbours' states, so its weight at the Fermi level can be too high."], "caution": "Some of these results are doubtful; see the notes after them.", "structure": {"cell": {"a": 16.885, "b": 4.487, "c": 10.653, "beta": 124.35}, "sites": [["Ca", "2a", 0, 0, 0], ["Ca", "4i", 0.3082, 0, 0.297], ["Mg", "2c", 0, 0, 0.5], ["Mg", "4i", 0.1652, 0, 0.4285], ["Mg", "4i", 0.3183, 0, 0.9825], ["Mg", "4i", 0.4888, 0, 0.7036], ["Ag", "4i", 0.1121, 0, 0.8237], ["Ag", "4i", 0.3364, 0, 0.7352]], "relaxed_in": "r²SCAN", "starting_structure": "a calculated one from the Alexandria database"}, "values": {"filled_shells": {"Ag 4d": {"electrons_per_atom": 9.9, "centre_eV": -5.29, "lower_mark_eV": -5.6, "upper_mark_eV": -5.0}}, "states_at_the_fermi_level_per_eV_per_atom": 0.47, "mean_states_per_eV_per_atom_in_ranges_from_the_fermi_level": {"−1.5 to 0 eV": 0.4, "−0.3 to 0 eV": 0.46, "0 to 0.3 eV": 0.49, "0 to 1.5 eV": 0.52}, "shares_at_the_fermi_level_percent": {"Ca 3d": 28, "Ag 4d": 2, "the rest": 70}, "states_at_the_fermi_level_per_eV_per_atom_of_its_element": {"Ca 3d": 0.63, "Ag 4d": 0.026}}, "ground_state": {"method": "r²SCAN", "program": "our DFT code", "energy_above_hull_meV_per_atom": 18, "magnetic_order": "none"}, "notes_on_the_results": {"notes": ["Within 1.5 eV of the Fermi level the density of states, per eV and atom and averaged over about 0.1 eV, is highest (0.59) at +0.65 eV. Within 1.5 eV of the Fermi level it is lowest (0.33) at −1.35 eV.", "The rest of the states lies in shells that aren't named, such as most elements' outer s, or in no orbital, as between the atoms. At the Fermi level it is so large that the named shells are a poor description. Most metals' empty p shells aren't projected on, so their neighbours' counts and shares take in part of that weight."]}, "run_times": {"this_property": ["Our DFT code, r²SCAN single point with density of states, 2 runs (14 atoms, 9×9×9 k-mesh, 16×16×16 k-mesh for the density of states): 11 to 12 min each on 16 vCPUs (AMD EPYC).", "Of these, the runs added for the analysis of the shells (methods run: r²SCAN) used 3.0 vCPU-hours.", "Of these, the runs added for the analysis of the Fermi level (methods run: r²SCAN) used 3.3 vCPU-hours.", "A calculation may also rest on runs that weren't added for it."]}}